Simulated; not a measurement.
{"formula": "CoMn2S4", "space_group": "C2/m", "property": "electric field gradients and quadrupole couplings", "method": {"name": "r²SCAN", "program": "dft", "known_error": "In our tests on 74 crystals, none a known magnet or with a U, 83 quadrupole couplings lay typically 10% from the measured ones, but small ones can be far off, and in four salts with nearly degenerate d orbitals Fe's Mössbauer splittings were mostly 1.6 to 3 times too large."}, "notes": ["The gradients are for atoms at rest. Vzz is the tensor's principal value of largest size. A coupling is the size of eQVzz/h, for the isotope's tabulated quadrupole moment Q (Stone, IAEA, INDC(NDS)-0833, 2021). A site's number counts its element's sites in the structure's order.", "The gradients are those of the magnetic state, whose order, uneven filling of the orbitals or slight distortion can give a site a gradient or an asymmetry that the structure's symmetry forbids. Where it makes a site's atoms differ, the largest is given. An NQR line leaves out the hyperfine field of that order, which would split it.", "The remaining notes are on the crystal's structure and ground state.", "Without a U, r²SCAN can turn an insulating sulfide or selenide with moments into a metal, as r²SCAN did GaV₄S₈ in our tests, though most such metals had no gap in HSE06 either.", "r²SCAN can give a metal moments that are too large, or that the real one lacks, and can choose the wrong order."], "caution": "Some of these results are doubtful; see the notes after them.", "structure": {"cell": {"a": 12.476, "b": 3.492, "c": 5.97, "beta": 117.71}, "sites": [["Co", "2a", 0, 0, 0], ["Mn", "4i", 0.2637, 0, 0.2789], ["S", "4i", 0.1191, 0, 0.4411], ["S", "4i", 0.3689, 0, 0.0264]], "relaxed_in": "r²SCAN", "starting_structure": "a calculated one from the Alexandria database"}, "values": {"sites": {"Co": {"Vzz_1e21_V_per_m2": 6.7, "asymmetry": 0.75, "Vzz_axis": "along c", "isotope": "59Co", "quadrupole_coupling_size_MHz": 68.0, "highest_NQR_line_MHz": 13.7}, "Mn": {"Vzz_1e21_V_per_m2": -0.46, "asymmetry": 0.17, "isotope": "55Mn", "quadrupole_coupling_size_MHz": 3.69, "highest_NQR_line_MHz": 1.1}, "S1": {"Vzz_1e21_V_per_m2": -1.15, "asymmetry": 0.48, "isotope": "33S", "quadrupole_coupling_size_MHz": 1.93, "highest_NQR_line_MHz": 1.0}, "S2": {"Vzz_1e21_V_per_m2": -2.06, "asymmetry": 0.17, "isotope": "33S", "quadrupole_coupling_size_MHz": 3.46, "highest_NQR_line_MHz": 1.74}}}, "ground_state": {"method": "r²SCAN", "program": "dft", "energy_above_hull_meV_per_atom": 89, "magnetic_order": "ferrimagnetic"}, "notes_on_the_results": {"notes": ["By Löwdin's projections, Co's d orbitals hold 7.60 electrons, and dxy + dx²−y² − (dxz + dyz)/2 − dz² is +0.27, with z along the axis of Vzz. These counts move charge from anions to cations, so they compare only between sites with like neighbours, and to about 0.03 electron. A positive imbalance makes Vzz more positive, but uneven p orbitals, which aren't counted, often outweigh it.", "At Mn, S1 and S2, a coarser mesh of k-points may change the gradient by up to a quarter, or by 0.04 × 10²¹ V/m² where it is small.", "The remaining notes are on the crystal's structure and ground state.", "Another structure of this formula, one from Alexandria in space group Fd-3m, lies 85 meV per atom below the crystal."]}, "run_times": {"this_property": ["r²SCAN single point with electric field gradients, 2 runs (7 atoms, spin-polarised): 2.7 min (1,620 k-points) and 6.8 min (3,645 k-points) on 16 vCPUs (Intel Xeon).", "r²SCAN single point (7 atoms, 960 k-points, spin-polarised): 1.9 min on 16 vCPUs (Intel Xeon).", "Together these used 3.1 vCPU-hours."]}}